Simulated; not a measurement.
{"formula": "Fe3Al2Si3", "space_group": "P-1", "property": "surface energy and band edges", "of": {"face": "(1 0 -1)", "termination": "FeAl, with Si at 0.33 Å beneath it as cut"}, "method": {"name": "r²SCAN on a slab, with HSE06 for the band edges that are marked so", "program": "dft", "known_error": "In our tests on ten faces, ionisation energies were on average 0.4 eV off in HSE06 and 0.8 in r²SCAN, and up to 1.1 and 1.7 too low (MgO), and seven faces' affinities 0.3 and 0.4 eV off on average, and up to 0.9 and 1.2; the surface energy is untested."}, "notes": ["The slab has no spin, so any moment that Fe would take up at the face is left out.", "The band edges given are the crystal's own.", "Broken Si–Si bonds may be left dangling, and a face that rebonds can have a far lower energy and other band edges.", "The surface stress is rough: in our test on one face of a metal, it went from 0.8 to 1.9 N/m with the mesh and the thickness.", "The slab is bare and stoichiometric. A learned potential (PET-OMat) chose its cut and starting positions, from which r²SCAN relaxed it, with its middle held. A reconstruction may have been missed.", "The remaining notes are on the crystal's structure and ground state.", "In an intermetallic compound, boride, carbide or silicide of a transition metal, the gap in r²SCAN can be too wide as well as too narrow."], "caution": "Some of these results are doubtful; see the notes after them.", "values": {"surface_energy_J_per_m2": 2.04, "ionisation_energy_eV": 4.27, "electron_affinity_eV": 3.86, "ionisation_energy_hse06_eV": 4.24, "electron_affinity_hse06_eV": 3.24, "work_function_eV": 4.37, "gap_at_face_eV": 0.0, "tensile_surface_stress_averaged_over_directions_N_per_m": 1.9, "outer_atoms_move_out_from_slab_middle_A": {"Al": 0.01, "Fe": -0.29}}, "structure": {"cell": {"a": 4.561, "b": 6.27, "c": 7.392, "alpha": 101.85, "beta": 106.78, "gamma": 100.58}, "sites": [["Fe", "2i", 0.0393, 0.2914, 0.4143], ["Fe", "2i", 0.1345, 0.3181, 0.0569], ["Fe", "2i", 0.3645, 0.028, 0.2328], ["Al", "2i", 0.0503, 0.6443, 0.272], ["Al", "2i", 0.4135, 0.6749, 0.0512], ["Si", "2i", 0.1802, 0.9771, 0.8876], ["Si", "2i", 0.2752, 0.0411, 0.5322], ["Si", "2i", 0.4582, 0.587, 0.6521]], "relaxed_in": "r²SCAN", "starting_structure": "a measured one from the Crystallography Open Database", "slab": {"atoms": 80, "thickness_A": 21.5, "surface_cell": {"a": 6.27, "b": 7.48, "gamma": 108.4}}}, "ground_state": {"method": "r²SCAN", "program": "dft", "energy_above_hull_meV_per_atom": 0, "magnetic_order": "none"}, "notes_on_the_results": {"notes": ["The face has states of its own at the Fermi level. Moments or a larger reconstruction could open a gap and lower the energy.", "HSE06 was run on a mesh that is coarse for a slab with no gap, so its band edges are less sure.", "The cut breaks 13.5 Fe–Si (2.47 to 2.49 Å), 9.0 Al–Si (2.45 to 2.77 Å), 9.0 Fe–Al (2.41 to 2.44 Å), 6.7 Al–Al (2.51 to 2.96 Å), 2.2 Fe–Fe (2.80 Å) and 2.2 Si–Si (2.35 Å) bonds per nm², besides 9.0 Al–Si (2.96 to 3.06 Å) contacts, for the two new faces together."]}, "run_times": {"this_property": ["The learned potential PET-OMat, first guess at the structure, which DFT may not use (16 atoms): 9 s on 4 vCPUs (Intel Xeon).", "The learned potential PET-OMat, screening and relaxations of candidate slabs, 3 runs (at most 128 atoms): from 65 s (1 face) to 4.5 min (14 faces) on 16 vCPUs, summing to 6.9 min.", "r²SCAN relaxation in a fixed cell, 9 runs (cell with vacuum): from 33 s (32 atoms, 15 k-points, 4 steps) to 14 min (80 atoms, 30 k-points, 4 steps) on 16 vCPUs, summing to 31 min.", "r²SCAN single point, 12 runs: from 7 s (32 atoms, 15 k-points, cell with vacuum) to 9.9 min (80 atoms, 72 k-points, cell with vacuum) on 16 vCPUs, summing to 17 min.", "HSE06 single point with band energies (16 atoms, 96 k-points, bands at 4 k-points): 3.1 min on 16 vCPUs (AMD EPYC).", "r²SCAN single point with band energies (16 atoms, 96 k-points, bands at 1 k-point): 12 s on 4 vCPUs (AMD EPYC).", "r²SCAN single point with band energies (16 atoms, 112 k-points, bands at 1 k-point): 5 s on 16 vCPUs (AMD EPYC).", "HSE06 single point, 3 runs (cell with vacuum): from 12 min (32 atoms, 20 k-points) to 28 min (48 atoms, 12 k-points) on 16 vCPUs (AMD EPYC), summing to 51 min.", "Together these used 29 vCPU-hours.", "These runs were for 3 cuts of its faces together."]}}